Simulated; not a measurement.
{"formula": "Cu2MnTi3S8", "space_group": "R-3m", "property": "surface energy and work function", "of": {"face": "(1 0 -1 1)", "terminations": ["Ti, with Cu at 0.71 Å beneath it as cut", "Cu, with 4 S at 0.76 Å beneath it as cut"]}, "method": {"name": "r²SCAN on a slab", "program": "dft", "known_error": "In our r²SCAN tests on four faces of Fe and Ni, work functions were 0.25 to 1.0 eV too low, and Fe's mean surface energy matched measurement; other magnets' are untested."}, "notes": ["The slab was started in the crystal's magnetic order, and no other was tried at the face.", "The surface stress is rough: in our test on one face of a metal, it went from 0.8 to 1.9 N/m with the mesh and the thickness.", "The moments are sizes, for each element's outermost atoms, however deep those lie. Each is within a sphere whose radius is about 0.4 of its atom's shortest bond, so a change in that bond at the face changes the value by that alone.", "The cut breaks 6.9 Ti–S (2.43 to 2.46 Å) and 4.6 Cu–S (2.25 Å) bonds per nm², for the two new faces together.", "The slab's two sides differ, so its energy and stress are their means, and any pair of numbers is in the order of the terminations.", "The slab is bare and stoichiometric. A learned potential (PET-OMat) chose its cut and starting positions, from which r²SCAN relaxed it, with its middle held. A reconstruction may have been missed, and no other thickness was tried.", "The remaining notes are on the crystal's structure and ground state.", "Without a U, r²SCAN can turn an insulating sulfide or selenide with moments into a metal, as r²SCAN did GaV₄S₈ in our tests, though most such metals had no gap in HSE06 either.", "r²SCAN can give a metal moments that are too large, or that the real one lacks, and can choose the wrong order."], "caution": "Some of these results are doubtful; see the notes after them.", "values": {"mean_surface_energy_J_per_m2": 0.89, "work_function_eV": [3.41, 5.84], "mean_tensile_surface_stress_averaged_over_directions_N_per_m": -0.6, "outer_atoms_move_out_from_slab_middle_A": [{"Ti": -0.35}, {"Cu": -0.89}], "moment_within_spheres_of_topmost_atoms_μB": [{"Mn": 4.08}, {"Mn": 3.42}], "their_moment_within_spheres_in_the_crystal_μB": [{"Mn": 3.92}, {"Mn": 3.92}]}, "structure": {"cell": {"a": 7.029, "c": 17.559}, "sites": [["Cu", "6c", 0, 0, 0.3758], ["Mn", "3a", 0, 0, 0], ["Ti", "9d", 0.5, 0, 0.5], ["S", "6c", 0, 0, 0.2462], ["S", "18h", 0.1599, 0.8401, 0.087]], "relaxed_in": "r²SCAN", "starting_structure": "a calculated one from the Materials Project", "slab": {"atoms": 28, "thickness_A": 11.5, "surface_cell": {"a": 7.03, "b": 7.12, "gamma": 119.6}}}, "ground_state": {"method": "r²SCAN", "program": "dft", "energy_above_hull_meV_per_atom": 0, "magnetic_order": "ferromagnetic"}, "notes_on_the_results": {"notes": ["Another cut of this face gives 0.82 J/m².", "Another cut of this face, which the learned potential puts about as low or lower, wasn't calculated to the end or failed a check."]}, "run_times": {"this_property": ["The learned potential PET-OMat, first guess at the structure, which DFT may not use (14 atoms): 6 s on 4 vCPUs (AMD EPYC).", "The learned potential PET-OMat, screening and relaxations of candidate slabs, 3 runs (at most 96 atoms): from 2.1 min (1 face) to 6.2 min (13 faces) on 16 vCPUs (AMD EPYC), summing to 10 min.", "r²SCAN relaxation in a fixed cell, 5 runs (spin-polarised, cell with vacuum): from 2.2 min (28 atoms, 36 k-points, 6 steps) to 6.8 min (42 atoms, 36 k-points, 7 steps) on 16 vCPUs, summing to 19 min.", "r²SCAN single point, 9 runs (spin-polarised): from 43 s (14 atoms, 768 k-points) to 7.6 min (28 atoms, 480 k-points) on 16 vCPUs, summing to 32 min.", "Together these used 16 vCPU-hours.", "These runs were for 5 cuts of its faces together."]}}